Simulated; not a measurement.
{"formula": "Zn4GaAl", "space_group": "Pmmm", "property": "plasma frequency and Fermi velocity", "method": {"name": "r²SCAN", "program": "The DFT code and BoltzTraP2 26.3.1", "known_error": "In our tests on 28 metals, its plasma frequencies missed the measured ones by 13% in the median and were mostly too high, most of all in the magnets Fe and FeSn, at 1.7 and 2.6 times the measured."}, "notes": ["BoltzTraP2 interpolated the bands from 2478 irreducible k-points. The sums over the Fermi surface are at 300 K, without spin–orbit coupling. The plasma frequency is Drude's, unscreened. All electrons are taken to have one mean free path λ, which isn't calculated. Correlations that make electrons heavier are left out."], "values": {"plasma_frequency_eV": 10.45, "rms_fermi_velocity_1e5_m_per_s": 15.2, "resistivity_times_mean_free_path_1e-16_ohm_m2": 7.15, "lowest_plasma_frequency_eV": 10.14, "highest_plasma_frequency_eV": 10.86, "resistivity_times_mean_free_path_along_best_axis_1e-16_ohm_m2": 6.61, "resistivity_times_mean_free_path_along_worst_axis_1e-16_ohm_m2": 7.65}, "structure": {"cell": {"a": 2.874, "b": 3.912, "c": 8.104}, "sites": [["Zn", "2q", 0, 0, 0.3339], ["Zn", "2t", 0.5, 0.5, 0.1684], ["Ga", "1a", 0, 0, 0], ["Al", "1h", 0.5, 0.5, 0.5]], "relaxed_in": "r²SCAN", "starting_structure": "a calculated one from the Alexandria database"}, "ground_state": {"method": "r²SCAN", "program": "dft", "energy_above_hull_meV_per_atom": 54, "magnetic_order": "none"}, "notes_on_the_results": {"notes": ["The plasma frequency is 10.86 eV along b, 10.33 along a and 10.14 along c, with a root mean square of 10.45. On their own k-mesh, these sums have 0.27 states per eV and atom at the Fermi level.", "The resistivity times λ is 6.61 × 10⁻¹⁶ Ω m² along b, 7.27 along a and 7.65 along c, with a harmonic mean of 7.15."]}, "run_times": {"this_property": ["r²SCAN single point with band energies, 4 runs (6 atoms, 504 k-points): from 9 s (bands at 150 k-points) to 18 s (bands at 320 k-points) on 4 vCPUs (AMD EPYC), summing to 57 s.", "r²SCAN single point with band energies, 4 runs (6 atoms, 504 k-points): from 8 s (bands at 378 k-points) to 11 s (bands at 1,239 k-points) on 16 vCPUs (AMD EPYC), summing to 37 s.", "BoltzTraP2, band interpolation and Boltzmann transport, 4 runs (6 atoms, 8 bands): from 12 s (378 irreducible k-points) to 45 s (2,478 irreducible k-points) on 4 vCPUs (AMD EPYC), summing to 88 s.", "Together these used 20 vCPU-minutes."]}}